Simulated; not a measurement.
{"formula": "Cs2NaScF6", "space_group": "Fm-3m", "property": "point defect", "of": {"defect": "interstitial F"}, "method": {"name": "HSE06 supercell at one k-point, with the atoms held where r²SCAN left them after a search in PBEsol, and corrected for its size", "program": "VASP 6.6.1, with our DFT code for the band gap and the permittivities, and pydefect 0.10.1 for the correction"}, "notes": ["Charges from +1 to −1 were calculated, in a supercell of 60 atoms whose images lie 10.8 Å apart. There, at one mean-value k-point, away from Γ, VASP relaxed nine defect structures with PBEsol, and then, with r²SCAN, the best at each charge that the defect held. A relaxation stops, often at its first step in the second functional, once it is predicted to gain under 4 meV more in the first or 8 meV in the second, and that gain is counted. One that runs out of steps may have up to 50 meV left. The size correction (after Kumagai and Oba) uses a static permittivity of 7.0.", "Each charge's spin was chosen at a k-point that splits degenerate levels, and in PBEsol unless another came close there, so a higher one may be the true one. Only its likeliest places were calculated, so a lower one may have been missed. Only the nearest neighbours are listed, so longer bonds may be left out.", "The remaining notes are on the crystal's structure and ground state.", "The gap of a halide in r²SCAN is typically 25 to 35% too narrow, by our tests."], "caution": "Some of these results are doubtful; see the notes after them.", "structure": {"cell": {"a": 8.823}, "sites": [["Cs", "8c", 0.25, 0.25, 0.25], ["Na", "4a", 0, 0, 0], ["Sc", "4b", 0.5, 0.5, 0.5], ["F", "24e", 0.2697, 0, 0]], "relaxed_in": "r²SCAN", "starting_structure": "a calculated one from the Materials Project"}, "values": {"host_band_gap_eV": 9.44, "stable_charges": [1, 0, -1], "transition_levels": [{"charges": "+1/0", "above_valence_band_eV": 1.08, "below_conduction_band_eV": 8.36}, {"charges": "0/-1", "above_valence_band_eV": 2.77, "below_conduction_band_eV": 6.67}]}, "ground_state": {"method": "r²SCAN", "program": "our DFT code", "energy_above_hull_meV_per_atom": 0, "magnetic_order": "none"}, "notes_on_the_results": {"notes": ["VASP then ran HSE06 on three of the defect's structures and on the perfect cell, with the atoms held. Those are the states that were stable in r²SCAN or might become so, and the hybrid hasn't tested any other charge. The valence-band top is the perfect cell's highest level, moved by r²SCAN's step from its k-point to the true top, and the gap of 9.4 eV is HSE06's by our DFT code.", "As the Fermi level rises through the gap, the defect's charge goes from +1 to 0, then −1. (+1/0) lies 1.08 eV above the valence-band top and 8.36 eV below the conduction-band bottom. (0/−1) lies 2.77 eV above the valence-band top and 6.67 eV below the conduction-band bottom.", "Counting from the valence-band top, the study from r²SCAN's energies, in the same gap, has (+1/0) at 1.31 eV; (0/−1) at 2.98 eV.", "At a charge of −1, it has 1 Sc at 2.05 Å, 2 F at 2.33 to 2.39 Å and 2 Cs at 2.64 Å, and one F atom has moved 0.9 Å away from it. At a charge of 0, with one unpaired electron and 88% of the atoms' spin on two F, it has 2 F at 1.97 to 2.19 Å and 1 Sc at 2.09 Å. At a charge of +1, it has 2 F at 1.71 to 1.74 Å.", "At a charge of +1, HSE06 leaves a force of 0.9 eV/Å, net of any in the perfect cell, on an atom, so that state might gain up to some tenths of an eV by relaxing.", "In the study in r²SCAN, the last hole at a charge of +1 is bound hardly more deeply, if at all, than one that traps itself in the perfect crystal, which gains 1.57 eV with its self-interaction avoided. So it may belong or pass to the host, and that charge may not be stable. HSE06 often makes so wide a gap too narrow, by a few tenths of an eV or, in the widest, by over 2 eV, so levels may lie further from one edge or both than is given, and one just inside the true gap may be missed."], "on_the_method": {"known_error": "This sort of defect wasn't checked systematically, but donors' levels deeper than 0.1 eV were 0.3 eV from measured ones on average, and anion vacancies' 0.5 eV."}}, "run_times": {"this_property": ["Our DFT code, r²SCAN single point (10 atoms, 4×4×4 k-mesh): 4 s on 4 vCPUs (AMD EPYC).", "Our DFT code, HSE06 single point with band energies (10 atoms, 3×3×3 k-mesh, bands at 3 k-points): 15 s on 16 vCPUs (AMD EPYC).", "Our DFT code, r²SCAN single point with band energies (10 atoms, 5×5×5 k-mesh, bands at 4 k-points): 4 s on 4 vCPUs (AMD EPYC).", "Our DFT code, r²SCAN DFPT Γ-point phonons, permittivity and Born charges with their ground state (10 atoms, 4×4×4 k-mesh, further k-points of its own for the field's response): 33 s on 4 vCPUs (AMD EPYC).", "pydefect, finite-size charge corrections, 11 runs: 2 to 3 s each on 4 vCPUs, summing to 24 s.", "Its runs, timed or not, include those on the perfect crystal, and the semilocal search for the defect's structures."]}}